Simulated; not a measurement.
{"formula": "Rb2PbMgF6", "space_group": "Fm-3m", "property": "spin–orbit splittings at the band edges", "method": {"name": "r²SCAN with spin–orbit coupling", "program": "dft", "known_error": "In our tests on 11 semiconductors with no atom heavier than tellurium, r²SCAN's split-off energies were typically 5% under the measured ones (in Carrier and Wei, arXiv:cond-mat/0403409), while its gaps are usually too narrow, and its spin splittings have had only one test against measurement (Sakano et al., arXiv:1205.3005)."}, "notes": ["The bands, and so the gap, were made self-consistent with spin–orbit coupling, with no atom moved.", "The crystal has an inversion, which with time reversal keeps every level twofold, so no band's spins are split.", "The remaining notes are on the crystal's structure and ground state.", "Without spin–orbit coupling, the gap in r²SCAN of a halide of Tl or Pb is typically about 10% too narrow.", "With spin–orbit coupling a gap in r²SCAN is usually too narrow, so it needn't be nearer the real one than the gap without."], "structure": {"cell": {"a": 8.801}, "sites": [["Rb", "8c", 0.25, 0.25, 0.25], ["Pb", "4a", 0, 0, 0], ["Mg", "4b", 0.5, 0.5, 0.5], ["F", "24e", 0.2739, 0, 0]], "relaxed_in": "r²SCAN", "starting_structure": "a calculated one from the Alexandria database"}, "values": {"r²SCAN_gap_without_the_coupling_eV": 5.74, "r²SCAN_gap_with_the_coupling_eV": 4.95, "valence_top_at": "W", "conduction_bottom_at": "Γ", "valence_spin_splitting_meV": 0, "valence_spin_splitting_coefficient_α_eV_Å": 0, "conduction_spin_splitting_meV": 0, "conduction_spin_splitting_coefficient_α_eV_Å": 0}, "ground_state": {"method": "r²SCAN", "program": "dft", "energy_above_hull_meV_per_atom": 19, "magnetic_order": "none"}, "notes_on_the_results": {"notes": ["Without the coupling, the conduction edge at L has three levels within 847 meV. With it, the second pair of levels there lies 1.35 eV higher than the first, and the third 1.90 eV higher. The closest fit to one threefold level has a split-off energy of 1.44 eV. That doesn't count as a value, since levels so far apart may be unrelated, and fit by chance.", "Without the coupling, the valence edge isn't a threefold level that lies clear of the other bands, so it gets no split-off energy."]}, "run_times": {"this_property": ["r²SCAN+SOC single point with band energies (10 atoms, 4×4×4 k-mesh, with a search for the band edges over many further k-points): 4 s on 16 vCPUs (AMD EPYC)."]}}